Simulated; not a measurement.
{"material": "amorphous Sr₀.₇Mg₀.₃O₁ on GaN", "family": "amorphous insulators on GaN and silicon carbide", "design": {"channel": "GaN", "host": "Sr", "guest": "Mg", "share": 0.3, "nitrogen": 0}, "what": "one cell of amorphous Sr₀.₇Mg₀.₃O₁", "formula": "Mg16Sr38O54", "method": "Quenched from the melt with the learned potential PET-MAD, which also gave the vibrations, and relaxed with its cell in r²SCAN (our DFT code). The gap with vibrations is from one snapshot, so its difference from the gap at rest is noisy. A gap is at Γ. It passes over one filled level for every 20 anions, and up to as many empty ones that are spread over fewer than ten atoms. Our DFT code is version 0.2.0, and VASP is version 6.6.1, in our patched build r10. PET-MAD gives forces in two ways, as the gradient of its energy and by a quicker direct prediction, which needn't agree with it. This cell was quenched with the gradient, and the glasses in the method's own check against measurements with the direct forces. The optical permittivity is from r²SCAN in VASP.", "check_against_measurements": {"summary": "Barriers for holes were compared with 18 photoemission values from three groups, mostly of simple oxides on GaN. A change of insulator within one group's values was 0.63 eV off, against 1.03 eV for predicting no change, but among the metal oxides alone it was hardly better than predicting no change. Barriers for electrons failed the same check (1.6 eV off, no better than no change), and oxynitrides, the interface's own dipole and the other properties are unchecked.", "properties": {"barrier for holes": {"bar": "missed, with an error in a change of 0.63 eV, where 0.5 was allowed and predicting no change gives 1.03", "least_change_taken_as_resolved": "0.65 eV"}}, "failed": {"barrier for electrons": "an error in a change of 1.63 eV, against a bar of 0.50 and 1.60 for predicting no change"}}, "known_limit": "Against 12 measured cases on GaN and SiC, ten of this method's conduction edges were within about 0.8 eV, as often high as low. MgO's was about 3 eV too low, and that of an oxide of Al and Ti 1.5 eV too high. So a change in the barrier for electrons between insulators was no better than predicting none.", "caveats": ["By our own rule, a cell is partly crystallised if its cations' strongest Bragg peak is over half a perfect crystal's. Glassy ones have 0.15 to 0.4 of it, and some lie between.", "The hybrid's gaps of these glasses can miss those of real films by about 2 eV either way. Silica's is 9.9 eV against a measured 8.9 (Afanas'ev and Stesmans, 2000), and MgO's barriers on GaN are 2.3 eV for holes and 0.1 for electrons, against a measured 1.2 and 2.8 (Supardan and colleagues, 2019)."], "quench_ps": 14.1, "partly_crystallised": false, "density_g_cm3": 4.162, "optical_permittivity_zz": 3.281, "gap_ev": {"r2scan": 3.064, "hse06": 3.973, "dielectric_dependent_pbe0": 5.164, "dielectric_dependent_pbe0_with_vibrations": 4.983}, "cations": {"Mg": {"anions_around": 4.0, "median_bond_angstrom": 1.971}, "Sr": {"anions_around": 5.5, "median_bond_angstrom": 2.545}}, "largest_force_left_ev_angstrom": 0.057, "structure_from_learned_potential": {"lattice_angstrom": [[12.255, 0.0, 0.0], [0.0, 12.255, 0.0], [0.0, 0.0, 12.255]], "sites_fractional": [["O", 0.9678, 0.9388, 0.2409], ["O", 0.7153, 0.6824, 0.1898], ["Mg", 0.7511, 0.1457, 0.0042], ["O", 0.2528, 0.8766, 0.8877], ["O", 0.9883, 0.0192, 0.478], ["Sr", 0.2317, 0.1277, 0.1118], ["O", 0.4368, 0.6831, 0.5894], ["Sr", 0.8138, 0.9238, 0.5435], ["O", 0.1938, 0.7517, 0.3354], ["Sr", 0.5327, 0.0215, 0.0173], ["O", 0.2368, 0.9594, 0.1836], ["Sr", 0.7477, 0.6329, 0.4745], ["O", 0.7178, 0.8576, 0.3795], ["Sr", 0.6388, 0.036, 0.303], ["Sr", 0.5863, 0.9538, 0.761], ["Sr", 0.6985, 0.2147, 0.7745], ["Sr", 0.883, 0.7716, 0.2686], ["Sr", 0.951, 0.4196, 0.4732], ["Sr", 0.9744, 0.0866, 0.1055], ["O", 0.7967, 0.7381, 0.9309], ["O", 0.2916, 0.7113, 0.0726], ["Sr", 0.3351, 0.6451, 0.4341], ["Sr", 0.4489, 0.2785, 0.6908], ["Sr", 0.8094, 0.8887, 0.0502], ["Sr", 0.5822, 0.357, 0.4614], ["Mg", 0.4947, 0.2487, 0.9299], ["O", 0.6141, 0.2331, 0.5964], ["Sr", 0.1392, 0.9379, 0.3526], ["Sr", 0.6177, 0.7205, 0.0091], ["O", 0.6311, 0.2487, 0.0148], ["Sr", 0.0753, 0.8466, 0.8256], ["Sr", 0.8277, 0.7018, 0.7408], ["Sr", 0.2125, 0.3251, 0.9235], ["Mg", 0.3106, 0.9599, 0.5368], ["Mg", 0.76, 0.1809, 0.5546], ["O", 0.2534, 0.2577, 0.2568], ["O", 0.8728, 0.1936, 0.9102], ["O", 0.9956, 0.6693, 0.1291], ["O", 0.1036, 0.6479, 0.8523], ["Mg", 0.234, 0.2288, 0.5889], ["O", 0.8553, 0.4197, 0.0527], ["O", 0.9132, 0.5533, 0.6233], ["Sr", 0.7251, 0.2699, 0.2267], ["Mg", 0.4268, 0.5081, 0.9254], ["Sr", 0.5751, 0.5524, 0.2528], ["Sr", 0.3774, 0.8418, 0.2422], ["O", 0.778, 0.1298, 0.404], ["Mg", 0.3688, 0.7897, 0.9464], ["Mg", 0.6289, 0.7906, 0.2675], ["O", 0.74, 0.5217, 0.8058], ["Mg", 0.2328, 0.6202, 0.9395], ["O", 0.6616, 0.4968, 0.5752], ["O", 0.2188, 0.0911, 0.5016], ["Mg", 0.0918, 0.2906, 0.2254], ["O", 0.6846, 0.7716, 0.6315], ["O", 0.0756, 0.0422, 0.7426], ["O", 0.5054, 0.1308, 0.8239], ["O", 0.0495, 0.4243, 0.2957], ["Sr", 0.6779, 0.437, 0.9655], ["Sr", 0.3762, 0.1506, 0.3811], ["O", 0.2896, 0.4842, 0.0082], ["Sr", 0.3131, 0.7658, 0.7053], ["O", 0.354, 0.5132, 0.2671], ["O", 0.5112, 0.7132, 0.3401], ["Sr", 0.0574, 0.7068, 0.5155], ["O", 0.5719, 0.897, 0.166], ["Sr", 0.5334, 0.8304, 0.5102], ["Mg", 0.9089, 0.0611, 0.3387], ["O", 0.4995, 0.3909, 0.8518], ["Sr", 0.0107, 0.2335, 0.7233], ["Sr", 0.9341, 0.5892, 0.9585], ["O", 0.1875, 0.8598, 0.5728], ["O", 0.7836, 0.0943, 0.1524], ["Sr", 0.2291, 0.4002, 0.4104], ["O", 0.7616, 0.0609, 0.6698], ["Mg", 0.3615, 0.5764, 0.1207], ["Mg", 0.0754, 0.1555, 0.4509], ["O", 0.7211, 0.442, 0.3259], ["Mg", 0.7885, 0.4533, 0.6689], ["O", 0.094, 0.2897, 0.5382], ["Mg", 0.9545, 0.3192, 0.974], ["O", 0.0251, 0.1648, 0.2976], ["O", 0.0783, 0.254, 0.0657], ["O", 0.3712, 0.2091, 0.0174], ["O", 0.3766, 0.6455, 0.8603], ["Sr", 0.2976, 0.0475, 0.7943], ["O", 0.0377, 0.3854, 0.8526], ["O", 0.8422, 0.3037, 0.6307], ["Sr", 0.1214, 0.832, 0.0904], ["O", 0.407, 0.9548, 0.4058], ["O", 0.2536, 0.241, 0.7445], ["O", 0.9848, 0.9332, 0.9797], ["O", 0.3621, 0.2983, 0.514], ["Sr", 0.1315, 0.5962, 0.2439], ["O", 0.9267, 0.6298, 0.3869], ["O", 0.408, 0.9391, 0.661], ["Mg", 0.0652, 0.9602, 0.607], ["O", 0.175, 0.5538, 0.5271], ["O", 0.9549, 0.8419, 0.6597], ["Sr", 0.8857, 0.0122, 0.8174], ["O", 0.5398, 0.232, 0.2881], ["Sr", 0.8743, 0.5163, 0.2221], ["O", 0.5139, 0.5429, 0.0612], ["Sr", 0.5648, 0.5987, 0.7048], ["O", 0.7117, 0.0122, 0.9271], ["Sr", 0.0893, 0.5093, 0.7085], ["Sr", 0.412, 0.3335, 0.1687], ["O", 0.5073, 0.8562, 0.9208]]}, "structure_after_r2scan": {"lattice_angstrom": [[12.088, 0.443, 0.317], [0.443, 12.227, -0.281], [0.317, -0.281, 12.402]], "sites_fractional": [["O", 0.9675, 0.9415, 0.2594], ["O", 0.7352, 0.6946, 0.1648], ["Mg", 0.7417, 0.1475, 0.0131], ["O", 0.261, 0.8495, 0.8439], ["O", 0.9848, 0.0307, 0.4933], ["Sr", 0.2332, 0.1341, 0.138], ["O", 0.4543, 0.6849, 0.5567], ["Sr", 0.8142, 0.9092, 0.5369], ["O", 0.1625, 0.7332, 0.319], ["Sr", 0.5277, 0.0082, 0.002], ["O", 0.2292, 0.954, 0.1743], ["Sr", 0.6981, 0.6385, 0.4599], ["O", 0.71, 0.8714, 0.371], ["Sr", 0.6541, 0.0539, 0.2942], ["Sr", 0.5834, 0.9463, 0.7451], ["Sr", 0.6836, 0.2068, 0.7779], ["Sr", 0.8949, 0.7717, 0.2749], ["Sr", 0.9137, 0.4272, 0.4873], ["Sr", 0.9831, 0.0777, 0.1225], ["O", 0.8408, 0.7566, 0.9032], ["O", 0.3067, 0.7153, 0.0471], ["Sr", 0.3413, 0.6653, 0.4048], ["Sr", 0.4369, 0.2519, 0.6984], ["Sr", 0.808, 0.8888, 0.0505], ["Sr", 0.5808, 0.3645, 0.4775], ["Mg", 0.4849, 0.2386, 0.9386], ["O", 0.6065, 0.2297, 0.5991], ["Sr", 0.1468, 0.934, 0.3562], ["Sr", 0.6577, 0.6944, 0.9676], ["O", 0.6072, 0.2464, 0.0367], ["Sr", 0.0678, 0.8308, 0.8321], ["Sr", 0.8344, 0.6993, 0.7182], ["Sr", 0.2041, 0.3277, 0.9428], ["Mg", 0.3, 0.9639, 0.5336], ["Mg", 0.7613, 0.1776, 0.562], ["O", 0.257, 0.272, 0.2758], ["O", 0.8535, 0.2085, 0.9136], ["O", 0.0056, 0.6502, 0.1268], ["O", 0.1171, 0.6338, 0.8442], ["Mg", 0.2212, 0.2378, 0.6016], ["O", 0.8267, 0.4001, 0.0927], ["O", 0.9278, 0.5262, 0.6552], ["Sr", 0.7356, 0.283, 0.2389], ["Mg", 0.4464, 0.4937, 0.9045], ["Sr", 0.5906, 0.5593, 0.2212], ["Sr", 0.3938, 0.8516, 0.2131], ["O", 0.7813, 0.1587, 0.4037], ["Mg", 0.3827, 0.7754, 0.912], ["Mg", 0.6378, 0.8032, 0.2505], ["O", 0.7234, 0.5474, 0.8273], ["Mg", 0.2488, 0.6179, 0.9221], ["O", 0.6841, 0.502, 0.5862], ["O", 0.2136, 0.1017, 0.5149], ["Mg", 0.0876, 0.2965, 0.2501], ["O", 0.6768, 0.7852, 0.6245], ["O", 0.0689, 0.0369, 0.7497], ["O", 0.4946, 0.1156, 0.8325], ["O", 0.0465, 0.4404, 0.3148], ["Sr", 0.6875, 0.4087, 0.9605], ["Sr", 0.3772, 0.1573, 0.3951], ["O", 0.3024, 0.486, 0.9961], ["Sr", 0.2902, 0.7222, 0.6724], ["O", 0.3711, 0.5282, 0.2437], ["O", 0.5204, 0.7226, 0.316], ["Sr", 0.0575, 0.7031, 0.5032], ["O", 0.5765, 0.9189, 0.1636], ["Sr", 0.5259, 0.8495, 0.4924], ["Mg", 0.9173, 0.0713, 0.3574], ["O", 0.5172, 0.3587, 0.8452], ["Sr", 0.9951, 0.2384, 0.7503], ["Sr", 0.9495, 0.5861, 0.9494], ["O", 0.1881, 0.8568, 0.5518], ["O", 0.7891, 0.0996, 0.1512], ["Sr", 0.2194, 0.4128, 0.4337], ["O", 0.7575, 0.0505, 0.6671], ["Mg", 0.3806, 0.5808, 0.0968], ["Mg", 0.0701, 0.165, 0.4703], ["O", 0.7131, 0.462, 0.337], ["Mg", 0.7859, 0.4545, 0.6963], ["O", 0.0838, 0.3101, 0.5509], ["Mg", 0.9423, 0.3141, 0.0013], ["O", 0.0355, 0.1671, 0.3157], ["O", 0.0707, 0.2565, 0.0897], ["O", 0.3576, 0.2125, 0.0278], ["O", 0.3915, 0.6244, 0.8293], ["Sr", 0.2759, 0.0347, 0.7867], ["O", 0.0193, 0.3922, 0.8867], ["O", 0.8271, 0.2954, 0.6574], ["Sr", 0.1218, 0.8187, 0.1022], ["O", 0.3764, 0.9458, 0.3892], ["O", 0.2283, 0.2489, 0.7564], ["O", 0.9917, 0.929, 0.9931], ["O", 0.3495, 0.3031, 0.5315], ["Sr", 0.1561, 0.5665, 0.2132], ["O", 0.8904, 0.647, 0.4154], ["O", 0.4112, 0.9622, 0.6393], ["Mg", 0.0599, 0.957, 0.6115], ["O", 0.203, 0.5789, 0.5518], ["O", 0.9586, 0.8387, 0.6567], ["Sr", 0.8777, 0.0015, 0.8149], ["O", 0.5413, 0.2406, 0.3072], ["Sr", 0.8781, 0.5257, 0.2295], ["O", 0.5328, 0.5423, 0.0338], ["Sr", 0.5641, 0.6282, 0.701], ["O", 0.7114, 0.0141, 0.931], ["Sr", 0.1069, 0.483, 0.7081], ["Sr", 0.4255, 0.3281, 0.1768], ["O", 0.5262, 0.8323, 0.9023]]}, "run_times": ["r²SCAN and HSE06 on the channel's crystal in our DFT code (4 atoms): 11 s on 16 vCPUs (Intel Xeon).", "melt and quench of the insulator on the channel with PET-MAD, 10 runs (291 atoms): 641 to 1,839 s each on 16 vCPUs (AMD EPYC, Intel Xeon).", "r²SCAN relaxation of the stack in our DFT code, 10 runs (381 atoms): 611 to 1,734 s each on 16 vCPUs (AMD EPYC, Intel Xeon).", "melt, quench and vibrations of the glass with PET-MAD, on its energy's gradient, 6 runs (108 atoms): 2,954 to 4,296 s each on 4 vCPUs (AMD EPYC).", "r²SCAN relaxation of the glass in our DFT code, 6 runs (108 atoms): 117 to 418 s each on 16 vCPUs (AMD EPYC, Intel Xeon).", "levels of the glass in our DFT code, once with HSE06 and twice with dielectric-dependent PBE0, 6 runs (108 atoms): 288 to 993 s each on 16 vCPUs (AMD EPYC, Intel Xeon)."]}